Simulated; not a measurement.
{"formula": "YAgSeS", "space_group": "P2_1", "property": "infrared spectrum", "method": {"name": "r²SCAN, from the harmonic vibrations at Γ and the Born charges", "program": "dft", "known_error": "In our tests of r²SCAN on 200 measured infrared and Raman lines of 41 crystals, half of the frequencies were within 1.6% and nine in ten within 7%, soft ones worst, but no intensity was compared with a measurement."}, "notes": ["By symmetry, the optical modes are 11A + 10B, seen in both Raman and infrared spectra.", "Only a few kinds of bond are examined in naming a mode's motion, so it may also stretch others.", "The lines are at their harmonic, transverse frequencies. Stability away from Γ wasn't calculated. Intensities are areas, averaged over directions and for a mole of the formula as it's written. A relative one has the largest as 100. Brackets give the direction of the field that is absorbed. Only the main shares of the kinetic energy are given.", "The remaining notes are on the crystal's structure and ground state.", "r²SCAN puts Cu's and Ag's filled d levels too high, so such a compound's gap is typically 0.6 to 1.1 eV too narrow, and can close."], "caution": "Some of these results are doubtful; see the notes after them.", "structure": {"cell": {"a": 4.185, "b": 6.666, "c": 6.667, "beta": 91.06}, "sites": [["Ag", "2a", 0.0009, 0, 0.2519], ["Y", "2a", 0.2267, 0.4922, 0.2648], ["Se", "2a", 0.2782, 0.1967, 0.9499], ["S", "2a", 0.261, 0.7945, 0.5489]], "relaxed_in": "r²SCAN", "starting_structure": "a calculated one from the Open Quantum Materials Database"}, "values": {"infrared_active_lines": 21, "strongest_line_cm-1": 210, "its_intensity_km_per_mol": 265, "total_intensity_km_per_mol": 1614, "highest_polar_longitudinal_frequency_cm-1": 312, "lines": [{"frequency_cm-1": 37, "symmetry": "A (∥ b)", "relative_intensity": 0, "raman_active": true, "kinetic_energy": "Ag 93%"}, {"frequency_cm-1": 66, "symmetry": "A (∥ b)", "relative_intensity": 1, "raman_active": true, "kinetic_energy": "Ag 56%, Y 25%, Se 15%"}, {"frequency_cm-1": 66, "symmetry": "B (⊥ b)", "relative_intensity": 2, "raman_active": true, "kinetic_energy": "Ag 57%, Y 25%"}, {"frequency_cm-1": 70, "symmetry": "B (⊥ b)", "relative_intensity": 0, "raman_active": true, "kinetic_energy": "Ag 69%, Y 16%"}, {"frequency_cm-1": 76, "symmetry": "A (∥ b)", "relative_intensity": 0, "raman_active": true, "kinetic_energy": "Y 46%, Se 29%, Ag 23%"}, {"frequency_cm-1": 88, "symmetry": "A (∥ b)", "relative_intensity": 0, "raman_active": true, "kinetic_energy": "Ag 49%, Y 41%"}, {"frequency_cm-1": 89, "symmetry": "B (⊥ b)", "relative_intensity": 0, "raman_active": true, "kinetic_energy": "Ag 68%, Y 23%"}, {"frequency_cm-1": 124, "symmetry": "A (∥ b)", "relative_intensity": 3, "raman_active": true, "kinetic_energy": "Se 63%, S 19%, Ag 17%", "motion": "stretches Ag–Se"}, {"frequency_cm-1": 141, "symmetry": "B (⊥ b)", "relative_intensity": 80, "raman_active": true, "kinetic_energy": "Se 53%, Y 43%"}, {"frequency_cm-1": 145, "symmetry": "A (∥ b)", "relative_intensity": 39, "raman_active": true, "kinetic_energy": "Se 50%, Y 45%"}, {"frequency_cm-1": 153, "symmetry": "B (⊥ b)", "relative_intensity": 78, "raman_active": true, "kinetic_energy": "Se 65%, Y 17%, Ag 15%", "motion": "stretches Ag–Se"}, {"frequency_cm-1": 163, "symmetry": "A (∥ b)", "relative_intensity": 53, "raman_active": true, "kinetic_energy": "Se 60%, Y 22%"}, {"frequency_cm-1": 167, "symmetry": "B (⊥ b)", "relative_intensity": 20, "raman_active": true, "kinetic_energy": "Y 71%, Se 15%"}, {"frequency_cm-1": 172, "symmetry": "A (∥ b)", "relative_intensity": 24, "raman_active": true, "kinetic_energy": "Y 72%"}, {"frequency_cm-1": 186, "symmetry": "B (⊥ b)", "relative_intensity": 62, "raman_active": true, "kinetic_energy": "Se 64%, Y 30%"}, {"frequency_cm-1": 193, "symmetry": "A (∥ b)", "relative_intensity": 14, "raman_active": true, "kinetic_energy": "S 56%, Se 34%", "motion": "stretches Ag–S"}, {"frequency_cm-1": 210, "symmetry": "B (⊥ b)", "relative_intensity": 100, "raman_active": true, "kinetic_energy": "S 79%"}, {"frequency_cm-1": 227, "symmetry": "B (⊥ b)", "relative_intensity": 12, "raman_active": true, "kinetic_energy": "S 86%", "motion": "stretches Ag–S"}, {"frequency_cm-1": 227, "symmetry": "A (∥ b)", "relative_intensity": 8, "raman_active": true, "kinetic_energy": "S 86%"}, {"frequency_cm-1": 253, "symmetry": "A (∥ b)", "relative_intensity": 63, "raman_active": true, "kinetic_energy": "S 91%"}, {"frequency_cm-1": 285, "symmetry": "B (⊥ b)", "relative_intensity": 47, "raman_active": true, "kinetic_energy": "S 91%"}]}, "ground_state": {"method": "r²SCAN", "program": "dft", "energy_above_hull_meV_per_atom": 20, "magnetic_order": "none"}, "notes_on_the_results": {"notes": ["The second strongest line, at 141 cm⁻¹, is 80% as strong as the strongest, so a small error could make them change places.", "The Born charges, as means over directions and each element's atoms, are 0.98 for Ag, 4.29 for Y, −2.54 for Se and −2.73 for S. A line's dipole needn't follow from the mean Born charges, since their principal values run from −3.35 to −1.77 for Se and from −3.60 to −1.90 for S."]}, "run_times": {"this_property": ["r²SCAN DFPT Γ-point phonons, permittivity and Born charges with their ground state (8 atoms, 128 k-points, further k-points of its own for the field's response): 47 s on 16 vCPUs (AMD EPYC)."]}}